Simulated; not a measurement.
{"series": "The residual resistivity of Al3Sc (L12) with Al on sites of Sc", "what_changes": "their number", "about": "These values are gathered from the members' own records, and the series may have further members that aren't given here. A pair of members is compared in the methods that have both. The methods disagree on it if two put it in opposite orders, each by more than any stated margin, and it's otherwise too close to tell if one is within that margin. Signs are counted likewise. A percentage is null where the mean size is within the margin. Agreement between methods doesn't show that they're right.", "quantities": [{"quantity": "the residual resistivity, in µΩ·cm", "methods_and_checks": ["The Kubo–Greenwood formula on plane-wave DFT in VASP, with our own extrapolation from an added scattering rate η to none, in three random supercells of about 200 sites, with their atoms at rest after relaxations by a learned potential and then PBEsol. The cells' scatter leaves a value unsure by several per cent or more, in all the methods alike, so close members' order is unsure. We didn't calculate whether a crystal would hold so much disorder. We compared about 680 of our results with about 3 defects for each 100 sites, in PBEsol, with the dilute limit by another method and program, which they needn't match exactly. In hosts with ample carriers, about 530 defects with no spin gave a median of 0.99 times that limit, with four fifths between 0.78 and 1.22 times, and all between 0.3 and 2.5. Another 70 weak scatterers, whose limit is under 5 µΩ·cm, gave 0.8 to 2.3 times, and 34 that were run with spin 0.2 to 1.9. In semimetals and other hosts with few carriers, 46 gave 0.1 to 3.3 times. That leaves out the cases that we call unresolved and ten whose guests lay in another place, and no larger amount was compared. The functionals share these errors, so their spread is no bound on them. This method narrowly passed its lab check on crystals. r²SCAN (or PBEsol, for three with moments) was off by a factor of 1.32 on average, where our limit for passing is 1.35, against the measured residual resistivities of 21 crystals with 2 to 26% of vacancies or solutes. It gave 0.6 to 1.3 times the measured value, but 3.5 times for one nitride whose perfect crystal is unstable. It put in the right order all ten pairs that differ only in amount, and whose measured values differ by over 20%. None had interstitials or exchanged atoms, and none was of NiAl, TiN, Ru, Mo, Rh or Ir."], "members": [{"member": "2.9 for each 100 of all its sites, which is 12% of its Sc sites", "r²SCAN": 29.5, "PBEsol": 30.6, "LDA": 31.3}, {"member": "5.8 for each 100 of all its sites, which is 23% of its Sc sites", "r²SCAN": 41.3, "PBEsol": 44.2, "LDA": 45.6}, {"member": "12.0 for each 100 of all its sites, which is 48% of its Sc sites", "r²SCAN": 41.4, "PBEsol": 42.6, "LDA": 43.6}], "agreement": {"margin": 2.0, "all methods": {"on_each_member's_sign": {"agree": 3, "disagree": 0}, "on_each_pair's_order": {"agree": 2, "disagree": 0, "too_close_to_tell": 1}}, "PBEsol against r²SCAN": {"on_each_member's_sign": {"agree": 3, "disagree": 0}, "on_each_pair's_order": {"agree": 2, "disagree": 0, "too_close_to_tell": 1}, "mean_difference": 1.73, "mean_absolute_difference_as_percent_of_the_mean_size": 4.6, "mean_absolute_difference_in_changes_between_members_as_percent_of_their_mean_size": 15.1}, "LDA against r²SCAN": {"on_each_member's_sign": {"agree": 3, "disagree": 0}, "on_each_pair's_order": {"agree": 2, "disagree": 0, "too_close_to_tell": 1}, "mean_difference": 2.77, "mean_absolute_difference_as_percent_of_the_mean_size": 7.4, "mean_absolute_difference_in_changes_between_members_as_percent_of_their_mean_size": 21.0}}}]}